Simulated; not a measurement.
{"formula": "AgBSe2", "space_group": "C2/c", "property": "elastic stiffness", "method": {"name": "r²SCAN, from the stresses under strains of about 1% with the atoms relaxed, at 0 K", "program": "dft", "known_error": "In our tests of r²SCAN on semiconductors and insulators without moments, the bulk modulus was typically 6% from the measured one (167 crystals), and the shear modulus 4%, mostly too high (57)."}, "notes": ["The constants are the independent ones, in Voigt's notation, with x along a and y in the plane of a and b.", "The first three moduli are a polycrystal's, as Hill's means of Reuss's and Voigt's bounds, and they give the sound speeds and the Debye temperature. The hydrostatic bulk modulus is a single crystal's, in the limit of zero pressure. The minimum conductivity is Cahill's estimate of what vibrations alone would carry in the same solid fully disordered, at high temperature, and isn't the crystal's.", "An elastically stable crystal can still have unstable vibrations.", "The remaining notes are on the crystal's structure and ground state.", "r²SCAN puts Cu's and Ag's filled d levels too high, so such a compound's gap is typically 0.6 to 1.1 eV too narrow, and can close."], "caution": "Some of these results are doubtful; see the notes after them.", "structure": {"cell": {"a": 7.911, "b": 8.228, "c": 5.551, "beta": 122.29}, "sites": [["Ag", "4e", 0, 0.0558, 0.25], ["B", "4e", 0, 0.5088, 0.25], ["Se", "8f", 0.1677, 0.3724, 0.1419]], "relaxed_in": "r²SCAN", "starting_structure": "a calculated one from the Alexandria database"}, "values": {"bulk_modulus_GPa": 47.0, "shear_modulus_GPa": 20.9, "young_modulus_GPa": 54.6, "poisson_ratio": 0.31, "elastically_stable": true, "elastic_constants_GPa": {"C11": 83.8, "C12": 26.9, "C13": 60.4, "C22": 51.9, "C23": 25.7, "C33": 98.0, "C44": 17.5, "C55": 46.9, "C66": 15.5, "C15": -8.1, "C25": 4.7, "C35": -25.7, "C46": 3.5}, "density_g_per_cm3": 6.02, "hydrostatic_bulk_modulus_GPa": 43.0, "bulk_modulus_bounds_GPa": [43.0, 51.1], "shear_modulus_bounds_GPa": [17.8, 24.0], "universal_anisotropy_index": 1.9, "bulk_over_shear_modulus": 2.25, "young_moduli_along_x_y_z_GPa": [43.2, 40.2, 43.8], "linear_compressibilities_along_x_y_z_per_TPa": [4.47, 14.9, 3.92], "longitudinal_sound_speed_km_per_s": 3.53, "transverse_sound_speed_km_per_s": 1.86, "mean_sound_speed_km_per_s": 2.08, "debye_temperature_K": 232, "minimum_lattice_thermal_conductivity_W_per_m_K": 0.57}, "ground_state": {"method": "r²SCAN", "program": "dft", "energy_above_hull_meV_per_atom": 85, "magnetic_order": "none"}, "notes_on_the_results": {"notes": ["The crystal is so anisotropic that its polycrystal's shear modulus, and what follows from that, is only a rough guide.", "The remaining notes are on the crystal's structure and ground state.", "Another structure of this formula, one built by analogy with a form of CuBSe₂, in space group I-42d, lies 32 meV per atom below the crystal."]}, "run_times": {"this_property": ["r²SCAN relaxation in a fixed cell for the elastic constants, 9 runs (8 atoms, 120 k-points): from 4 s (1 step) to 17 s (4 steps) on 16 vCPUs, summing to 99 s."]}}